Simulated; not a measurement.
{"formula": "C8H6O5Zn", "space_group": "C2/c", "property": "Bader charges", "method": {"name": "r²SCAN+rVV10, with Bader's analysis of the density", "program": "our DFT code", "known_error": "In our tests on over 100 crystals, our DFT code's and VASP's mean charges of an element differed by 0.01 e in the median, and by about 0.3 e at most, in perchlorates, where our DFT code's match a calculation with all the electrons."}, "notes": ["Sites are numbered by element in the order of the structure's list, and are given only where an element's atoms differ by 0.05 e or more.", "A Bader charge is not an oxidation state: in a salt it's usually smaller, and in an alloy it also counts how the atoms share the space.", "Our own script averages the atoms' charges, and gives any maximum of the density on a bond between two like atoms of a non-metal or metalloid to those atoms.", "The remaining notes are on the crystal's structure and ground state.", "The gap in r²SCAN+rVV10 is typically 20 to 30% too narrow, by our tests."], "values": {"mean_charges_e": {"Zn": 1.44, "H": 0.28, "C": 0.41, "O": -1.27}, "charges_of_unlike_sites_e": {"H1": 0.65, "H2": 0.08, "H3": 0.09, "C1": 1.69, "C2": -0.02, "C3": -0.02, "C4": -0.02, "O1": -1.28, "O2": -1.29, "O3": -1.24}, "mean_basin_volumes_Å3": {"Zn": 9.8, "H": 4.9, "C": 9.5, "O": 15.9}}, "structure": {"cell": {"a": 17.934, "b": 6.446, "c": 6.862, "beta": 92.5}, "sites": [["Zn", "4e", 0, 0.1897, 0.25], ["H", "8f", 0.0231, 0.4095, 0.848], ["H", "8f", 0.1392, 0.4626, 0.0701], ["H", "8f", 0.233, 0.1046, 0.3661], ["C", "8f", 0.1024, 0.0851, 0.9257], ["C", "8f", 0.1787, 0.1708, 0.9632], ["C", "8f", 0.1879, 0.3709, 0.0388], ["C", "8f", 0.2411, 0.0503, 0.9245], ["O", "4e", 0, 0.4959, 0.25], ["O", "8f", 0.0459, 0.193, 0.9653], ["O", "8f", 0.0972, 0.0947, 0.3525]], "relaxed_in": "r²SCAN+rVV10", "starting_structure": "a measured one from the Crystallography Open Database"}, "ground_state": {"method": "r²SCAN+rVV10", "program": "our DFT code", "energy_above_hull_meV_per_atom": 148, "magnetic_order": "none"}, "run_times": {"this_property": ["Our DFT code, r²SCAN+rVV10 single point with Bader charges (40 atoms, 120 k-points): 21 s on 16 vCPUs (AMD EPYC)."]}}